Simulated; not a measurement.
{"formula": "Sc4Ir2Cu", "space_group": "R-3m", "property": "relaxed structure and formation energy", "method": {"name": "r²SCAN", "program": "dft", "known_error": "On alloys and other crystals with few anions or none in our tests, it missed measured formation enthalpies by 0.05 eV per atom and volumes by 1.5% on average. Its competing phases and elements may have used any of our builds. Put on one zero, their energies agreed within 0.13 meV per atom in nine of ten, but about one magnetic run in fifty ended in another state."}, "notes": ["A learned potential took the relaxation's first steps, and DFT finished it. No distortion of lower symmetry was looked for, except any that an order of spins or orbitals brings, so the crystal may be unstable against one.", "The values with spin–orbit coupling rest on a further run, with no atom moved. All the others leave it out.", "The hull is built from a list of measured and predicted phases of these elements, in the same method. Most of those were relaxed by a learned potential and then loosely by DFT, which in a few left the potential's cell as it was.", "In our tests the cohesive energies of 22 transition metals missed by 0.4 eV per atom on average, and a compound carries its elements' errors in proportion.", "The states at the Fermi level are averaged over about 0.1 eV.", "A label such as Sc1 counts that element's sites, in the structure's order.", "The formation energy is relative to hcp Sc (ferromagnetic in r²SCAN, unlike the real metal; the moments lower that metal by about 40 meV per Sc atom), fcc Ir and fcc Cu.", "Our list of phases has no other structure of this formula, so none was compared."], "structure": {"cell": {"a": 4.538, "c": 21.947}, "sites": [["Sc", "6c", 0, 0, 0.128], ["Sc", "6c", 0, 0, 0.3787], ["Ir", "6c", 0, 0, 0.2525], ["Cu", "3a", 0, 0, 0]], "relaxed_in": "r²SCAN", "before_relaxation": {"source": "a calculated one from the Alexandria database", "space_group": "R-3m", "cell": {"a": 4.564, "c": 22.092}, "sites": [["Sc", "6c", 0, 0, 0.128], ["Sc", "6c", 0, 0, 0.379], ["Ir", "6c", 0, 0, 0.2525], ["Cu", "3a", 0, 0, 0]]}}, "values": {"formation_energy_eV_per_atom": -0.786, "energy_above_hull_meV_per_atom": 4, "cohesive_energy_eV_per_atom": 5.68, "band_gap_eV": 0.0, "states_at_fermi_level_per_eV_per_atom": 0.62, "unenhanced_sommerfeld_coefficient_mJ_per_K2_per_mol_of_atoms": 1.46, "density_g_per_cm3": 7.99, "volume_Å3_per_atom": 18.64, "magnetic_order": "none", "formation_energy_with_spin_orbit_eV_per_atom": -0.779, "band_gap_with_spin_orbit_eV": 0.0, "states_at_fermi_level_with_spin_orbit_per_eV_per_atom": 0.6, "dimensions_of_bonding": 3, "is_polar": false, "nearest_neighbours_Å": {"Sc–Ir": 2.73, "Sc–Cu": 2.8}, "neighbours": {"Sc1": "4 Ir (1 at 2.73 and 3 at 2.82 Å), 1 Cu at 2.81 Å and 6 Sc (3 at 3.12 and 3 at 3.19 Å)", "Sc2": "4 Ir (3 at 2.73 and 1 at 2.77 Å), 3 Cu at 2.80 Å and 6 Sc (3 at 3.19 and 3 at 3.29 Å)", "Ir": "8 Sc (4 at 2.73, 1 at 2.77 and 3 at 2.82 Å) and 3 Cu at 3.16 Å", "Cu": "8 Sc (6 at 2.80 and 2 at 2.81 Å) and 6 Ir at 3.16 Å"}, "lowest_mixture_of_other_formulas": [{"formula": "Sc2IrCu", "space_group": "Fm-3m", "share_of_atoms": 0.51, "formation_energy_eV_per_atom": -0.741, "structure_is_from": "the Materials Project"}, {"formula": "Sc11Ir4", "space_group": "Fm-3m", "share_of_atoms": 0.306, "formation_energy_eV_per_atom": -0.746, "structure_is_from": "the Materials Project"}, {"formula": "Sc6Ir5Cu", "space_group": "Immm", "share_of_atoms": 0.184, "formation_energy_eV_per_atom": -0.995, "structure_is_by_analogy": true}], "energy_above_that_mixture_meV_per_atom": 4}, "notes_on_the_results": {"notes": ["The relaxed crystal is itself among the listed phases, one from Alexandria.", "No lower state came from starting with parallel spins."]}, "run_times": {"relaxation_and_ground_state": ["The learned potential PET-MAD, first guess at the structure, which DFT may not use (7 atoms): 10 s on 4 vCPUs (AMD EPYC).", "r²SCAN single point, 5 runs (7 atoms): from 7 s (256 k-points, light settings) to 13 s (864 k-points) on 4 vCPUs (AMD EPYC), summing to 44 s.", "r²SCAN relaxation (7 atoms, 256 k-points, 4 steps): 17 s on 4 vCPUs (AMD EPYC).", "r²SCAN single point with band energies (7 atoms, 392 k-points, bands at 180 k-points): 20 s on 4 vCPUs (AMD EPYC).", "r²SCAN single point with density of states (7 atoms, 196 k-points, 1,568-point k-mesh for the density of states): 11 s on 4 vCPUs (AMD EPYC).", "r²SCAN+SOC single point with density of states (7 atoms, 196 k-points, 1,568-point k-mesh for the density of states): 17 s on 16 vCPUs (AMD EPYC).", "Together these used 11 vCPU-minutes."]}}